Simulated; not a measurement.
{"material": "amorphous SiO₂/largely crystalline HfO₂ with an oxide layer of Sm", "family": "dipole layers between amorphous silica and largely crystalline hafnia", "design": {"dopant": "Sm", "codopant": null, "share": 50}, "added_cations_1e14_per_cm2": {"Sm": 7.26}, "method": "Learned potentials made this structure. NEP89 quenched the two films, and PET-MAD relaxed them, and then, with every mass set to 25 u, melted the middle of the stack at 5000 K, held it at 3200 K for 4.5 ps, cooled it to 1400 K in 9 ps and then to 100 K, and relaxed it. r²SCAN in our DFT code at 500 eV (PAW, Γ point, dipole correction) then relaxed it for up to 12 steps, towards 0.12 eV/Å. Atoms tagged 0 stayed where the potentials put them, and those tagged 2 moved as one body. The undoped stacks' and crystalline oxides' values were calculated beforehand in our DFT code, with the same PAW files. A threshold shift is the vacuum step of a blank, which is the same stack with a layer of HfO₂, less this stack's. The learned potential is poor for open 4f shells, so it melted Y in place of Sm, and only the DFT relaxation tells the two apart. There Sm is trivalent, with its 4f electrons held in the core, so their levels are left out of the gap.", "check_against_measurements": "This method missed its check: for six elements, differences between mean shifts were 0.32 V off, where 0.25 was allowed and predicting no change gives 0.44. That supports a large change's direction, and not its size. The other quantities are unchecked. No measured shift was compared for Sm.", "limits": "There is no silicon channel, gate metal or fixed charge, and the layer was put at the interface by hand. The potentials have no explicit long-range electrostatics. PET-MAD's energies favour large dipoles more than r²SCAN's do, so it probably exaggerates differences between layers. The slab's free faces can set its gap. The melt's height is fixed by an assumed volume for each oxide, which the added thickness mostly repeats.", "note": "This is one small glass. Its step scatters from glass to glass by 0.6 to 1.2 V, depending on the layer, so only the mean of many is a prediction. A state's shares are as our DFT code divides it among the atoms, and another division would give other shares.", "caution": "Some of these results are doubtful; see the notes after them.", "zero_of_the_shifts": "The blank only adds HfO₂ to HfO₂, which should shift nothing, yet its vacuum step lies 0.26 ± 0.05 V from that of the stack with no layer, for an unknown cause. So the zero of these shifts is unsure by about that much, and those from the blank were mostly more negative than the measured ones.", "threshold_shift_of_all_cells_V": {"mean": -0.612, "standard_error": 0.08, "cells": 127, "mean_from_the_stack_with_no_layer": -0.344}, "r2SCAN": {"vacuum_step_hafnia_less_silica_eV": -0.133, "slab_gap_eV": 3.941, "highest_filled_state_shares": {"O": 0.96, "Si": 0.0, "Hf": 0.04, "Sm": 0.0}, "lowest_empty_state_shares": {"O": 0.56, "Si": 0.06, "Hf": 0.15, "Sm": 0.23}, "threshold_shift_V": -1.387, "largest_force_left_eV_per_angstrom": 0.263, "dopants": {"Sm": {"effective_coordination_number": 5.74, "oxygen_bond_angstrom": 2.358, "share_of_its_oxygens_on_Si": 0.56, "share_of_its_oxygens_on_Hf": 0.61}}, "Si_O_Si_bridges": 39, "oxygens_on_one_Si": 18, "O_O_bonds": 0}, "structure_from_the_learned_potentials": {"cell_angstrom": [10.5, 10.5, 29.0], "elements": "O Si O Si O O O Si O O Si Si O O Si Si O Si O Si O O O O O O Si O O Si Si O Si O O O O O O O O O Si O Si Si Si Si O O O O O O O O Si Si O O O O Si Si O O Si O O O O Si O O Hf O Hf O O O O O O O Hf Hf O Hf O O O O O O O O O O O Hf O Hf O O O Hf Hf O Hf O Hf O O O O Hf O O O O O Hf Hf Hf O Hf O Hf O O O O O Hf Hf O Hf Hf Hf O Hf O Hf O O O O O O Sm O O O O O Sm Sm Sm Sm O Sm O Sm Sm", "tags": "10011010111001110001011000111001110010000001100101111000100010110011111012112111111111122212211122222221211122212221212122211111222121122221112211111111111111111111", "positions_angstrom": [[10.053, 5.907, 12.39], [8.084, 5.656, 6.508], [2.458, 1.23, 7.704], [3.668, 0.63, 14.841], [4.228, 6.373, 9.895], [4.621, 7.228, 5.413], [2.157, 2.947, 9.856], [8.967, 0.831, 7.092], [3.561, 7.09, 12.518], [3.998, 8.907, 10.516], [2.478, 3.11, 11.454], [7.81, 8.662, 6.71], [7.625, 8.585, 8.343], [3.232, 10.059, 13.669], [3.544, 7.424, 10.943], [5.31, 9.817, 10.252], [8.011, 5.58, 8.136], [2.859, 3.557, 5.675], [8.404, 7.239, 6.181], [8.88, 3.246, 14.408], [5.014, 1.647, 7.151], [5.189, 6.149, 15.12], [1.876, 2.152, 12.642], [6.356, 9.006, 6.078], [0.539, 3.223, 7.873], [4.599, 8.04, 7.876], [5.469, 2.201, 11.111], [8.996, 4.634, 10.415], [6.62, 8.978, 10.755], [5.016, 5.669, 5.827], [3.93, 6.607, 8.303], [8.303, 7.049, 10.331], [1.229, 7.404, 9.097], [2.031, 4.504, 12.196], [9.648, 1.973, 6.144], [4.716, 5.544, 7.405], [0.797, 0.31, 10.817], [10.43, 6.488, 8.86], [6.643, 5.344, 5.743], [5.637, 10.237, 8.666], [2.336, 6.854, 8.06], [2.965, 3.714, 7.287], [6.07, 1.26, 8.298], [7.505, 5.636, 12.597], [7.082, 9.379, 16.912], [10.417, 3.417, 6.354], [4.815, 8.59, 6.347], [7.926, 8.557, 9.897], [9.85, 0.458, 8.387], [9.198, 9.418, 10.356], [6.542, 0.243, 17.604], [5.115, 1.303, 14.778], [1.906, 7.196, 10.612], [3.967, 4.629, 5.08], [7.546, 1.38, 7.651], [0.984, 8.976, 8.952], [9.265, 0.132, 14.976], [3.644, 0.997, 6.562], [3.87, 9.921, 6.132], [9.304, 4.615, 6.123], [4.118, 3.089, 11.473], [1.226, 3.705, 5.372], [8.98, 5.888, 9.393], [8.824, 4.858, 12.037], [8.76, 9.914, 6.305], [3.258, 1.998, 5.316], [0.009, 10.132, 9.629], [8.441, 9.896, 16.151], [5.938, 2.3, 9.539], [8.606, 1.681, 14.941], [3.555, 10.059, 16.112], [2.073, 2.758, 8.239], [2.466, 1.711, 15.188], [3.327, 9.052, 22.098], [8.974, 4.024, 18.766], [8.614, 7.716, 20.237], [1.575, 7.938, 22.384], [0.115, 7.667, 17.613], [3.318, 7.137, 17.041], [3.513, 4.727, 18.666], [6.159, 8.651, 15.767], [7.121, 2.713, 18.287], [5.336, 0.027, 20.018], [5.031, 2.593, 20.13], [1.493, 6.438, 12.768], [3.307, 7.729, 19.038], [0.598, 10.213, 18.918], [10.326, 0.025, 23.486], [8.574, 4.123, 23.912], [5.073, 4.122, 23.92], [8.967, 6.92, 15.086], [8.577, 1.317, 23.861], [1.578, 9.377, 23.91], [1.586, 7.771, 20.112], [3.143, 9.641, 18.818], [1.653, 5.864, 14.624], [10.325, 9.052, 22.097], [8.574, 9.374, 23.912], [5.075, 6.565, 23.863], [3.327, 5.272, 23.488], [10.322, 1.275, 21.902], [3.327, 0.022, 23.489], [1.572, 6.566, 23.855], [8.624, 2.544, 20.291], [1.571, 1.318, 23.859], [10.211, 1.246, 19.829], [1.811, 3.597, 18.563], [8.607, 5.051, 17.14], [6.826, 0.023, 23.489], [3.328, 3.803, 22.098], [8.574, 2.687, 22.386], [8.613, 10.477, 19.682], [6.821, 3.804, 22.099], [3.327, 1.276, 21.906], [5.076, 9.373, 23.916], [1.899, 3.536, 14.407], [6.82, 6.526, 21.907], [0.686, 8.234, 13.035], [6.823, 9.054, 22.096], [1.569, 2.368, 20.274], [10.325, 6.525, 21.902], [8.574, 7.938, 22.386], [6.824, 5.272, 23.49], [3.86, 5.14, 16.441], [5.023, 7.669, 20.127], [10.321, 8.381, 19.329], [7.34, 5.0, 19.652], [3.622, 0.892, 19.837], [1.578, 4.124, 23.912], [3.326, 6.526, 21.905], [5.079, 1.316, 23.865], [1.987, 4.182, 16.553], [8.577, 6.564, 23.856], [5.601, 4.085, 18.807], [6.847, 6.97, 19.601], [10.326, 3.801, 22.097], [5.075, 7.936, 22.387], [1.577, 2.687, 22.385], [10.326, 5.272, 23.485], [7.413, 3.859, 14.879], [6.961, 1.063, 19.662], [2.898, 1.815, 18.167], [5.074, 2.685, 22.389], [6.824, 1.278, 21.905], [6.472, 2.82, 12.16], [5.186, 3.674, 16.877], [0.285, 4.921, 18.769], [7.411, 8.116, 17.902], [5.743, 6.019, 18.014], [5.733, 4.419, 13.398], [3.772, 4.112, 14.546], [5.111, 0.604, 11.204], [9.064, 3.44, 12.799], [10.348, 2.429, 18.196], [10.304, 3.758, 15.002], [6.536, 2.059, 16.168], [8.994, 7.763, 13.17], [1.746, 0.292, 17.066], [4.136, 8.184, 15.088], [9.137, 9.968, 13.518], [7.13, 6.413, 16.194], [0.34, 0.185, 15.284], [1.1, 10.435, 12.939], [0.052, 5.879, 16.363]]}, "structure_after_r2SCAN": {"cell_angstrom": [10.5, 10.5, 29.0], "elements": "O Si O Si O O O Si O O Si Si O O Si Si O Si O Si O O O O O O Si O O Si Si O Si O O O O O O O O O Si O Si Si Si Si O O O O O O O O Si Si O O O O Si Si O O Si O O O O Si O O Hf O Hf O O O O O O O Hf Hf O Hf O O O O O O O O O O O Hf O Hf O O O Hf Hf O Hf O Hf O O O O Hf O O O O O Hf Hf Hf O Hf O Hf O O O O O Hf Hf O Hf Hf Hf O Hf O Hf O O O O O O Sm O O O O O Sm Sm Sm Sm O Sm O Sm Sm", "tags": "10011010111001110001011000111001110010000001100101111000100010110011111012112111111111122212211122222221211122212221212122211111222121122221112211111111111111111111", "positions_angstrom": [[10.175, 5.806, 12.34], [8.084, 5.656, 6.508], [2.458, 1.23, 7.704], [3.78, 0.368, 14.708], [4.27, 6.338, 9.871], [4.621, 7.228, 5.413], [2.274, 2.95, 9.821], [8.967, 0.831, 7.092], [3.669, 7.026, 12.462], [4.011, 8.869, 10.466], [2.62, 3.161, 11.396], [7.81, 8.662, 6.71], [7.625, 8.585, 8.343], [3.351, 9.851, 13.502], [3.58, 7.388, 10.909], [5.314, 9.79, 10.233], [8.011, 5.58, 8.136], [2.859, 3.557, 5.675], [8.404, 7.239, 6.181], [9.069, 3.225, 14.298], [5.014, 1.647, 7.151], [5.292, 5.897, 14.988], [2.028, 2.164, 12.535], [6.356, 9.006, 6.078], [0.539, 3.223, 7.873], [4.599, 8.04, 7.876], [5.552, 2.124, 11.096], [9.048, 4.601, 10.348], [6.635, 8.97, 10.745], [5.016, 5.669, 5.827], [3.93, 6.607, 8.303], [8.315, 7.04, 10.328], [1.234, 7.405, 9.101], [2.174, 4.571, 12.028], [9.648, 1.973, 6.144], [4.716, 5.544, 7.405], [0.819, 0.399, 10.72], [10.43, 6.488, 8.86], [6.643, 5.344, 5.743], [5.637, 10.237, 8.666], [2.336, 6.854, 8.06], [2.965, 3.714, 7.287], [6.07, 1.26, 8.298], [7.626, 5.563, 12.535], [7.105, 9.161, 16.738], [10.417, 3.417, 6.354], [4.815, 8.59, 6.347], [7.945, 8.553, 9.891], [9.85, 0.458, 8.387], [9.226, 9.399, 10.342], [6.553, -0.031, 17.533], [5.17, 1.128, 14.602], [1.95, 7.178, 10.585], [3.967, 4.629, 5.08], [7.546, 1.38, 7.651], [0.984, 8.976, 8.952], [9.342, 0.057, 14.828], [3.644, 0.997, 6.562], [3.87, 9.921, 6.132], [9.304, 4.615, 6.123], [4.273, 3.125, 11.446], [1.226, 3.705, 5.372], [8.991, 5.883, 9.381], [8.944, 4.785, 11.975], [8.76, 9.914, 6.305], [3.258, 1.998, 5.316], [0.017, 10.142, 9.611], [8.311, 9.946, 15.898], [5.973, 2.292, 9.528], [8.877, 1.66, 14.807], [3.689, 9.804, 15.963], [2.073, 2.758, 8.239], [2.51, 1.399, 15.014], [3.529, 8.814, 21.919], [9.231, 3.848, 18.592], [8.805, 7.518, 20.059], [1.777, 7.7, 22.204], [0.429, 7.999, 17.536], [3.359, 6.813, 17.027], [3.733, 4.429, 18.531], [6.241, 8.407, 15.579], [7.349, 2.466, 18.11], [5.535, -0.23, 19.936], [5.286, 2.314, 19.935], [1.579, 6.389, 12.755], [3.489, 7.36, 19.006], [1.089, 10.1, 19.252], [10.527, -0.213, 23.307], [8.776, 3.885, 23.733], [5.275, 3.884, 23.741], [9.242, 6.915, 15.014], [8.779, 1.079, 23.682], [1.779, 9.139, 23.731], [1.741, 7.53, 20.002], [3.427, 9.255, 18.673], [2.005, 6.173, 14.635], [10.526, 8.815, 21.918], [8.776, 9.137, 23.733], [5.276, 6.328, 23.684], [3.528, 5.034, 23.309], [10.524, 1.038, 21.723], [3.529, -0.216, 23.31], [1.774, 6.329, 23.676], [8.799, 2.334, 20.117], [1.773, 1.08, 23.68], [10.428, 1.129, 19.687], [2.031, 3.324, 18.405], [8.911, 4.911, 17.007], [7.027, -0.215, 23.31], [3.529, 3.565, 21.918], [8.775, 2.449, 22.207], [8.919, 10.257, 19.404], [7.023, 3.566, 21.92], [3.529, 1.038, 21.727], [5.277, 9.136, 23.737], [2.027, 3.233, 14.417], [7.022, 6.288, 21.728], [0.742, 8.184, 12.814], [7.024, 8.816, 21.917], [1.729, 2.259, 20.124], [10.526, 6.287, 21.723], [8.776, 7.7, 22.207], [7.025, 5.034, 23.311], [4.033, 4.923, 16.355], [5.252, 7.42, 20.001], [10.507, 8.386, 19.361], [7.573, 4.784, 19.448], [3.785, 0.526, 19.679], [1.78, 3.887, 23.733], [3.528, 6.288, 21.726], [5.28, 1.079, 23.686], [2.152, 3.988, 16.409], [8.778, 6.326, 23.677], [5.844, 3.822, 18.647], [7.049, 6.752, 19.422], [10.528, 3.563, 21.918], [5.277, 7.698, 22.208], [1.778, 2.449, 22.206], [10.528, 5.035, 23.306], [7.617, 3.821, 14.785], [7.139, 0.811, 19.498], [3.048, 1.495, 18.037], [5.276, 2.448, 22.21], [7.025, 1.04, 21.726], [6.627, 2.598, 12.138], [5.4, 3.468, 16.703], [0.542, 4.74, 18.623], [7.573, 7.928, 17.703], [5.896, 5.795, 17.877], [5.766, 4.314, 13.251], [3.816, 3.933, 14.43], [5.068, 0.572, 11.168], [9.193, 3.352, 12.68], [10.565, 2.237, 18.001], [10.511, 3.767, 14.819], [6.747, 1.771, 15.979], [9.026, 7.74, 13.033], [1.802, -0.227, 17.041], [4.091, 7.862, 14.86], [9.221, 9.998, 13.336], [7.327, 6.161, 15.989], [0.372, -0.072, 15.237], [1.195, 10.406, 12.856], [0.389, 5.973, 16.376]]}, "notes_on_the_results": {"known_limit": "Where our DFT code holds a lanthanide's 4f shell in the core, it uses pslibrary's PAW files with an added f projector. That projector was set by agreement with VASP, so a repeat in VASP isn't wholly independent. "}, "run_times": ["melt and quench of 2 cells with the learned potential PET-MAD, 64 runs (164 atoms): 2,172 to 5,386 s each on 4 vCPUs (AMD EPYC, Intel Xeon).", "r²SCAN relaxation in our DFT code, 128 runs (164 atoms): 154 to 1,190 s each on 16 vCPUs (AMD EPYC, Intel Xeon).", "HSE06 single point in our DFT code, 4 runs (164 atoms): 457 to 624 s each on 16 vCPUs (AMD EPYC)."]}